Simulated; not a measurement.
{"guest": "Sb", "face": "W(110)", "about": "Sb in place of W, from the face inwards. That bears on whether it gathers at the face of a growing film of W, or is buried in it.", "method": "Plane-wave PAW DFT in VASP 6.6.1, with its usual datasets at 450 eV. rev-vdW-DF2 made the structures, from the proposals of the learned potential PET-MAD. RPBE, BEEF-vdW and r²SCAN+rVV10 are single points on those, with all lengths scaled to each one's own lattice. The face is an ideal one, in a small cell with no other defect, and energies are electronic unless they say otherwise. The slab is W48, 11.1 Å thick with its lowest 16 atoms held, in a cell of 0.57 nm² by 24.7 Å. Its k-mesh is 3×3 for structures and 5×5 for energies, which are extrapolated from a Gaussian smearing of 0.2 eV, and have a dipole correction. The slab's runs have no spin, and each state was tested for a magnet from one start in rev-vdW-DF2. Against rev-vdW-DF2's, lengths are +0.8% in RPBE, +0.5% in BEEF-vdW, -0.1% in r²SCAN+rVV10. The guest is counted from SbH3 less 3/2 H2, in the gas, and the atom that it replaces from solid W.", "search": "One W atom was replaced in each of 3 of its planes. At each site, PET-MAD relaxed 32 starts up to 1.5 Å off the site, and DFT the lowest one or two that stayed within 2.4 Å of it and left the other atoms on theirs. Any structure in which whole planes of the film had slid was set aside, even if lower, since these values are for the unfaulted film. The guest may be lower between the atoms, on top of the face, or where a neighbour has filled the site, none of which is sought here, and nor is any barrier.", "known_errors": ["Our check against measurements, mostly quoted ones, had only lone atoms in pure metals, with no halogen and only two on a lattice site. It added the interstitials' zero-point energies. For the deepest H's energy against the enthalpy of solution in the bulk, in 14 cases (H), rev-vdW-DF2 was off by a mean 0.11 eV (24% of their mean size), and by 21% in the changes between them, which met our mark. The first figure is 42% in RPBE, 52% in BEEF-vdW and 23% in r²SCAN+rVV10. For the face's state against the deepest, beside the enthalpy of segregation, in 15 cases (C, S, Si and H), rev-vdW-DF2 was off by a mean 0.29 eV (23% of their mean size), and by 56% in the changes between them, which missed our mark. The first figure is 25% in RPBE, 25% in BEEF-vdW and 30% in r²SCAN+rVV10. Those on a lattice site were off by 0.70 eV (50%) and 0.75 eV (79%), against measurements that we had marked beforehand as weak.", "In random samples, the differences between a case's states and tops moved by a mean 0.01 eV (1% of their mean size) and at most 0.10 eV, in 174 cases, with two more k-points each way in rev-vdW-DF2. Lone atoms' formation energies then moved by a mean 0.01 eV (1% of their mean size) and at most 0.14 eV, in 171 cases. The Bader charges' grid wasn't tested.", "Our DFT code, a second code with its own datasets, differed on the energies between states and tops by a mean 0.02 eV (1% of their mean size) and at most 0.14 eV, in 122 cases, and in r²SCAN+rVV10 by a mean 0.02 eV (1% of their mean size) and at most 0.15 eV, in 122 cases. It didn't repeat the formation energies.", "On lattice sites, a larger slab moved those differences in rev-vdW-DF2 by a mean 0.11 eV (13% of their mean size) and at most 0.53 eV, in 18 cases, and the formation energies by a mean 0.09 eV (5% of their mean size) and at most 0.59 eV, in 20 cases.", "Between the atoms, a larger slab moved those differences in rev-vdW-DF2 by a mean 0.08 eV (4% of their mean size) and at most 0.37 eV, in 9 cases, and the formation energies by a mean 0.05 eV (4% of their mean size) and at most 0.20 eV, in 9 cases.", "With three times the starts, on the same potential, 1 of 119 states and 1 of 15 tops were new or over 0.05 eV lower."], "sites": [{"site_under_the_outermost_atoms_Å": 0.0, "the_guest_lies": "in the site", "formation_energy_eV": {"rev-vdW-DF2": -2.87, "RPBE": -2.3, "BEEF-vdW": -2.7, "r²SCAN+rVV10": -2.93, "range": "0.63 eV, 23% of their mean size", "signs": "agree"}, "energy_over_that_at_4.4_Å_eV": {"rev-vdW-DF2": -3.56, "RPBE": -3.5, "BEEF-vdW": -3.54, "r²SCAN+rVV10": -3.7, "range": "0.20 eV, 6% of their mean size", "signs": "agree"}, "in_rev-vdW-DF2": {"move_off_the_site_Å": 0.59, "height_over_the_clean_face's_outermost_atoms_Å": 0.59, "nearest_neighbours_Å": {"W": [2.86, 2.87, 2.87, 2.87, 3.18, 3.18, 3.23, 3.23]}, "bader_charge_e": -0.3, "largest_move_of_a_film_atom_Å": 0.07, "it_and_its_neighbours_Å": "Sb 0.00 0.00 0.59; W -2.63 -0.97 -0.03; W -0.04 -2.80 -0.03; W 0.04 2.80 -0.03; W 2.63 0.97 -0.03; W -1.29 0.92 -2.17; W 1.30 -0.91 -2.17; W -2.60 1.84 0.01; W 2.60 -1.84 0.01"}}, {"site_under_the_outermost_atoms_Å": 2.2, "the_guest_lies": "in the site", "formation_energy_eV": {"rev-vdW-DF2": 0.89, "RPBE": 1.4, "BEEF-vdW": 1.02, "r²SCAN+rVV10": 0.97, "range": "0.51 eV, 48% of their mean size", "signs": "agree"}, "energy_over_that_at_4.4_Å_eV": {"rev-vdW-DF2": 0.19, "RPBE": 0.19, "BEEF-vdW": 0.18, "r²SCAN+rVV10": 0.2, "range": "0.02 eV, 11% of their mean size", "signs": "agree"}, "in_rev-vdW-DF2": {"move_off_the_site_Å": 0.02, "height_over_the_clean_face's_outermost_atoms_Å": -2.14, "nearest_neighbours_Å": {"W": [2.78, 2.78, 2.81, 2.81, 2.81, 2.81, 2.82, 2.82, 3.13, 3.13, 3.18, 3.18, 3.2, 3.2]}, "bader_charge_e": -0.16, "largest_move_of_a_film_atom_Å": 0.13, "it_and_its_neighbours_Å": "Sb 0.00 0.00 -2.14; W 1.38 -0.98 0.07; W -1.38 0.98 0.07; W 2.64 0.95 -2.15; W 0.02 2.81 -2.15; W -0.02 -2.81 -2.15; W -2.64 -0.95 -2.15; W 1.32 -0.93 -4.45; W -1.32 0.93 -4.45; W 1.32 1.86 0.00; W -1.32 -1.86 0.00; W 2.59 -1.83 -2.14; W -2.60 1.83 -2.14; W -1.30 -1.84 -4.41; W 1.30 1.84 -4.41"}}, {"site_under_the_outermost_atoms_Å": 4.4, "the_guest_lies": "in the site", "formation_energy_eV": {"rev-vdW-DF2": 0.69, "RPBE": 1.2, "BEEF-vdW": 0.84, "r²SCAN+rVV10": 0.76, "range": "0.51 eV, 58% of their mean size", "signs": "agree"}, "in_rev-vdW-DF2": {"move_off_the_site_Å": 0.01, "height_over_the_clean_face's_outermost_atoms_Å": -4.43, "nearest_neighbours_Å": {"W": [2.79, 2.79, 2.8, 2.8, 2.8, 2.8, 2.84, 2.84, 3.16, 3.16, 3.18, 3.18, 3.21, 3.22]}, "bader_charge_e": -0.2, "largest_move_of_a_film_atom_Å": 0.08, "it_and_its_neighbours_Å": "Sb 0.00 0.00 -4.43; W 1.33 -0.94 -6.70; W -1.33 0.94 -6.70; W 2.63 0.94 -4.40; W -0.01 -2.80 -4.40; W 0.01 2.80 -4.40; W -2.63 -0.94 -4.40; W 1.32 -0.93 -2.09; W -1.32 0.93 -2.09; W -1.30 -1.83 -6.65; W 1.30 1.84 -6.65; W 2.60 -1.84 -4.39; W -2.60 1.84 -4.39; W 1.30 1.84 -2.13; W -1.30 -1.84 -2.13"}}], "run_times": ["rev-vdW-DF2 single points on a crystal at several volumes in VASP (1 atoms): 403 s on 16 vCPUs (AMD EPYC).", "RPBE single points on a crystal at several volumes in VASP (1 atoms): 21 s on 16 vCPUs (AMD EPYC).", "BEEF-vdW single points on a crystal at several volumes in VASP (1 atoms): 228 s on 16 vCPUs (Intel Xeon).", "r²SCAN+rVV10 single points on a crystal at several volumes in VASP (1 atoms): 94 s on 16 vCPUs (AMD EPYC).", "a search with the learned potential PET-MAD, 4 runs (48 atoms): 35 to 45 s each on 16 vCPUs (AMD EPYC).", "rev-vdW-DF2 relaxation of a slab in VASP, with the learned potential PET-MAD choosing the steps, 5 runs (48 atoms): 452 to 863 s each on 16 vCPUs (AMD EPYC, Intel Xeon).", "rev-vdW-DF2 single point on a slab in VASP, with Bader's charges by critic2, 4 runs (48 atoms): 455 to 859 s each on 16 vCPUs (AMD EPYC, Intel Xeon).", "RPBE, BEEF-vdW and r²SCAN+rVV10 single points on a slab in VASP, 4 runs (48 atoms): 2,260 to 4,179 s each on 16 vCPUs (AMD EPYC).", "rev-vdW-DF2 test for spin in VASP, 4 runs (48 atoms): 1,117 to 8,672 s each on 16 vCPUs (AMD EPYC).", "rev-vdW-DF2 relaxation of a molecule, and its single points in four functionals, in VASP, 2 runs (2 to 4 atoms): 132 to 213 s each on 16 vCPUs (AMD EPYC)."]}